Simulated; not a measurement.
{"formula": "RbTlO2", "space_group": "R-3m", "property": "band gap", "method": {"name": "HSE06, without phonons or spin–orbit coupling, but for the values that name the coupling", "program": "dft", "known_error": "In our tests on 150 semiconductors to which it gave 1 to 4 eV, HSE06 missed the measured gap by 0.3 eV on average, and was up to about 1 eV too narrow in ionic ones."}, "notes": ["The change that spin–orbit coupling makes to the gap is from HSE06 made self-consistent with it.", "Coordinates of k are in the reciprocal axes of the conventional cell."], "structure": {"cell": {"a": 3.484, "c": 19.192}, "sites": [["Rb", "3a", 0, 0, 0], ["Tl", "3b", 0, 0, 0.5], ["O", "6c", 0, 0, 0.2281]], "relaxed_in": "r²SCAN", "starting_structure": "a calculated one from the Materials Project"}, "values": {"band_gap_eV": 2.04, "gap_type": "indirect", "valence_top_at": "zone-boundary point k = (0.5, 0, 0.5)", "conduction_bottom_at": "Γ", "least_direct_gap_eV": 2.16, "least_direct_gap_at": "Γ", "band_gap_with_spin_orbit_eV": 2.02, "least_direct_gap_with_spin_orbit_eV": 2.12}, "ground_state": {"method": "r²SCAN", "program": "dft", "energy_above_hull_meV_per_atom": 0, "band_gap_eV": 1.29, "band_gap_with_spin_orbit_eV": 1.27, "magnetic_order": "none"}, "run_times": {"this_property": ["HSE06 single point with band energies, 2 runs (4 atoms, bands at 1 k-point): 10 s (256 k-points) and 10 s (50 k-points) on 16 vCPUs.", "HSE06+SOC single point with band energies (4 atoms, 50 k-points, bands at 1 k-point): 15 s on 16 vCPUs (AMD EPYC).", "Together these used 9.3 vCPU-minutes."]}}